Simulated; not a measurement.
{"material": "amorphous Si₄O₅N₂", "defect": "Te in place of Si", "method": "These results are calculated by density functional theory, in the hybrid HSE06 unless a key names another functional. The film is modelled by 6 periodic cells, with no surface, which were chosen from 32 for a low energy, a wide gap and few dangling bonds. First learned NEP potentials quenched them from the melt at about 4 K/ps and a chosen density, with springs against gas molecules, and the learned PET-MAD-S 1.6 annealed those. r²SCAN then aged each by keeping whichever of over 100 local disturbances lowered it, and r²SCAN+rVV10 relaxed it to zero stress. Plain r²SCAN then relaxed its atoms once more. Each site is a random Si atom of a cell. The film only relaxes about the defect, and isn't melted or annealed with it, so an impurity that was there during growth may be bonded otherwise. Our plane-wave PAW DFT code relaxed each charge at fixed volume and spin, first in r²SCAN (500 eV) from distorted starts and from the neighbouring charges' structures, and then in HSE06 (450 eV) from the best of those, at the k-point (¼, ¼, ¼), with Γ too for the band edges. Spin–orbit coupling and zero-point motion are left out. Charged cells have Kumagai and Oba's correction, and vertical levels that of Gake et al., both in our own code, with the film's dielectric constants from perturbation theory in r²SCAN, at Γ in one to three of its cells.", "known_error": "In our tests, mostly on vacancies, H and main-group guests in oxides and nitrides, a site's thermodynamic level in HSE06 moved by 0.05 eV in VASP at the same structures (root mean square), by 0.2 in a cell four times as large, and by 0.2 with 60% more starts, which moved a mean of six sites by 0.1. Most hardly moved, and a few by 1 eV or more. Those starts moved HSE06's vertical levels by 0.4 eV, and formation energies in both HSE06 and r²SCAN by 0.2, apart from two sites in Si₃N₄. Where we compared them, HSE06's gaps of such cells lay from about 1.5 eV under measured ones (SiO₂ and AlN) to about 1 over (Nb₂O₅), so whether a level near an edge is in a real film's gap isn't settled.", "check_against_measurements": "We found no measured level of an identified defect in an amorphous nitride. In HSE06, eleven vertical levels in amorphous oxides were 0.9 eV from measured absorption, photoemission and detrapping energies (root mean square), which misses our bar of 0.6, though an absorption also has the attraction that these leave out. The error in a change was 1.2 eV, against 2.1 for predicting none. HSE06's thermodynamic levels in two silicate glasses failed against redox potentials in melts: under 80% of pairs were in order, and changes were worse than predicting none. A melt compensates each charge and these cells don't, and the errors follow the defect's charge, by about 1 eV for each unit.", "warnings": ["Some of these results are doubtful; see the notes after them."], "definitions": "A level is the Fermi level at which two relaxed charges are equal in energy, whatever barrier lies between them. A vertical level keeps the atoms of its first charge, and has no attraction between electron and hole. Each method's edges are its own highest filled and lowest empty levels of the same cell with nothing added. They can be tail states, and they and the film's own traps can lie on the miscoordinated atoms that a fast quench leaves. U is the level at which a charge gains an electron less that at which it loses one. It is given only at sites where every carrier is on or beside the defect, and the spin on the Te changes in both steps with no bond between anions made or broken, so its mean needn't be the difference of the mean levels. A carrier counts as spread if under about half of it lies in a sphere of 15 atoms' volume. So small a cell can't hold a shallow, hydrogen-like state. A state with no unpaired electron is spin-restricted. Each method has its own state of each charge, which is the lowest that it found, except that one with a spread carrier has to be 0.7 eV lower to count, and one with a carrier trapped elsewhere 0.5 eV. Charges that weren't tried can be lower, as the film itself can trap further carriers. A bond is any contact within 0.45 Å of the covalent radii's sum that no third atom bridges at over 80°. Formation energies have the Fermi level at the method's own valence edge, and exchange atoms with trigonal Te and Si. They leave out what the glass itself gained, where undoing the defect shows a gain. If the Te held all the change, its formal valence would be the charge plus 4. An atom's spin or share is that in its Voronoi cell.", "charges_tried": ["+2", "+1", "0", "−1"], "site": "5 of 6", "place_angstrom": [0.4, 8.38, 6.9], "bonds_of_the_Si_that_was_there_in_r2scan": "O at 1.60, O at 1.63, N at 1.70, N at 1.71 Å", "the_host_cells_atoms_by_number_of_bonds_in_r2scan": {"N": {"2": 1, "3": 19}, "O": {"2": 49, "3": 1}, "Si": {"4": 40}}, "structure_before_relaxing_made_from_the_r2scan_host": {"lattice_angstrom": [[11.436, -0.091, 0.064], [-0.092, 11.406, 0.148], [0.065, 0.148, 11.152]], "positions_angstrom": {"N1": [10.45, 8.49, 7.92], "N2": [9.74, 11.21, 1.17], "N3": [2.96, 6.52, 1.05], "N4": [5.6, 7.33, 1.32], "N5": [2.16, 5.39, 9.82], "N6": [3.51, 3.82, 0.92], "N7": [4.33, 5.38, 3.16], "N8": [11.22, 1.05, 9.98], "N9": [2.45, 9.31, 1.1], "N10": [0.33, 5.61, 5.06], "N11": [7.03, 7.51, 9.93], "N12": [4.31, 1.19, 1.29], "N13": [8.2, 6.93, 7.5], "N14": [7.2, 0.73, 1.1], "N15": [5.28, 9.98, 1.99], "N16": [6.26, 11.31, 6.02], "N17": [2.19, 2.65, 9.19], "N18": [9.1, 6.66, 4.91], "N19": [1.09, 6.95, 7.54], "N20": [9.8, 6.37, 9.81], "O21": [4.19, 5.6, 5.84], "O22": [6.23, 3.07, 0.58], "O23": [2.22, 8.06, 9.94], "O24": [4.86, 5.73, 10.52], "O25": [0.94, 4.33, 7.57], "O26": [7.29, 8.11, 3.23], "O27": [6.69, 2.39, 7.07], "O28": [11.41, 8.08, 5.4], "O29": [8.11, 5.45, 2.86], "O30": [5.93, 6.0, 7.82], "O31": [3.61, 6.83, 8.09], "O32": [10.62, 11.05, 7.28], "O33": [7.74, 1.95, 4.75], "O34": [1.38, 9.65, 6.94], "O35": [5.77, 0.77, 3.4], "O36": [5.89, 3.79, 4.95], "O37": [8.21, 4.31, 6.11], "O38": [3.22, 10.98, 3.24], "O39": [0.96, 0.05, 1.4], "O40": [11.27, 3.72, 9.96], "O41": [10.38, 4.05, 3.48], "O42": [2.35, 0.18, 10.29], "O43": [8.47, 3.08, 1.95], "O44": [10.83, 7.11, 2.96], "O45": [11.01, 2.24, 1.1], "O46": [3.73, 8.16, 3.11], "O47": [1.71, 4.38, 3.02], "O48": [0.44, 7.33, 0.61], "O49": [10.23, 5.76, 7.17], "O50": [0.22, 10.03, 10.8], "O51": [4.71, 2.51, 9.94], "O52": [1.6, 0.58, 7.84], "O53": [6.08, 8.7, 7.55], "O54": [3.87, 2.71, 3.37], "O55": [4.31, 1.54, 7.54], "O56": [10.2, 5.16, 1.26], "O57": [7.99, 11.05, 3.52], "O58": [0.58, 2.87, 4.9], "O59": [8.27, 10.01, 7.29], "O60": [7.67, 9.54, 1.24], "O61": [1.11, 0.33, 5.26], "O62": [4.05, 4.14, 7.96], "O63": [9.16, 7.47, 0.86], "O64": [9.38, 10.39, 9.61], "O65": [6.46, 6.28, 4.73], "O66": [7.49, 5.68, 11.44], "O67": [6.15, 11.28, 8.44], "O68": [10.83, 0.9, 3.4], "O69": [8.9, 2.52, 10.7], "O70": [1.83, 1.58, 3.05], "Si71": [0.71, 1.43, 4.19], "Si72": [5.82, 1.01, 7.18], "Si73": [3.29, 4.06, 2.65], "Si74": [7.16, 3.13, 5.7], "Si75": [1.98, 7.77, 0.42], "Si76": [6.14, 6.56, 11.08], "Si77": [6.46, 8.71, 1.93], "Si78": [10.53, 6.76, 1.38], "Si79": [0.43, 4.24, 4.03], "Si80": [8.2, 10.95, 1.85], "Si81": [5.21, 5.24, 4.64], "Si82": [10.77, 6.86, 4.54], "Si83": [9.67, 10.0, 8.05], "Si84": [0.43, 5.59, 6.76], "Si85": [7.76, 6.69, 3.84], "Si86": [3.83, 2.69, 8.61], "Si87": [10.4, 10.98, 10.72], "Si88": [9.7, 7.01, 8.34], "Si89": [2.21, 6.85, 8.86], "Si90": [10.54, 2.49, 10.7], "Si91": [0.77, 11.15, 6.87], "Si92": [4.67, 2.62, 0.38], "Si93": [5.69, 0.29, 1.81], "Si94": [3.62, 9.64, 2.38], "Si95": [8.71, 5.83, 6.33], "Si96": [3.38, 1.22, 2.77], "Si97": [1.27, 4.06, 9.17], "Si98": [7.68, 2.35, 0.74], "Si99": [6.68, 10.19, 7.3], "Si100": [4.44, 5.62, 7.44], "Si101": [7.05, 0.5, 4.37], "Si102": [8.53, 6.79, 10.74], "Si103": [6.75, 7.35, 8.24], "Si104": [4.18, 6.84, 2.22], "Si105": [1.48, 10.52, 0.4], "Si106": [1.43, 1.13, 9.33], "Si107": [9.27, 4.42, 2.36], "Si108": [3.35, 5.38, 11.11], "Si109": [11.04, 0.76, 1.8], "Te110": [0.4, 8.38, 6.9]}}, "gap_in_hse06_ev": 5.08, "gap_in_r2scan_ev": 4.14, "levels": [{"charges": "+2/+1", "above_valence_edge_in_hse06_ev": 0.27, "below_conduction_edge_in_hse06_ev": 4.82, "above_valence_edge_in_r2scan_ev": -0.66, "notes_on_hse06": ["Here a carrier lies mainly on the film's atoms beyond the defect's first neighbours at charge +2 and +1, in a trap that the film has anyway or that the defect made."]}, {"charges": "+1/0", "above_valence_edge_in_hse06_ev": 0.49, "below_conduction_edge_in_hse06_ev": 4.59, "above_valence_edge_in_r2scan_ev": -0.1, "notes_on_hse06": ["Here a carrier lies mainly on the film's atoms beyond the defect's first neighbours at charge +1, in a trap that the film has anyway or that the defect made."]}, {"charges": "0/−1", "above_valence_edge_in_hse06_ev": 3.33, "below_conduction_edge_in_hse06_ev": 1.75, "above_valence_edge_in_r2scan_ev": 2.56}], "vertical_levels": [{"from_charge": "0", "to_charge": "−1", "above_valence_edge_in_hse06_ev": 4.89, "below_conduction_edge_in_hse06_ev": 0.2}, {"from_charge": "−1", "to_charge": "0", "above_valence_edge_in_hse06_ev": 1.61, "below_conduction_edge_in_hse06_ev": 3.47}], "states_in_hse06": [{"charge": "+2", "unpaired_electrons": 0, "carriers": "some trapped elsewhere in the film", "lowest_of_the_charges_tried_at_fermi_levels": "below 0.27 eV", "formation_energy_in_r2scan_ev": 7.68, "correction_included_in_hse06_ev": 1.86, "bonds_of_the_added_Te": "O at 1.85, O at 1.87, N at 2.01 Å", "new_bonds_between_anions": ["N13–N20 at 1.48 Å"], "trapped_pairs": [{"what": "two holes, in a new bond", "mainly_on": [{"atom": "N13", "from_the_added_atom_angstrom": 4.7, "bonds": "N at 1.48, Si at 1.73, Si at 1.75 Å"}, {"atom": "N20", "from_the_added_atom_angstrom": 4.5, "bonds": "N at 1.48, Si at 1.67, Si at 1.69 Å"}]}], "other_minima": [{"uncorrected_energy_over_this_in_hse06_ev": 1.34, "unpaired_electrons": 2}], "unpaired_electrons_tried_in_either_method": [0, 2], "starts": {"HSE06": 2, "r²SCAN": 14}, "largest_force_ev_per_angstrom": 0.022, "relaxed_positions_of_atoms_that_moved_over_0.15_angstrom": {"N1": [10.66, 8.87, 7.81], "N2": [9.86, 11.34, 1.43], "N10": [0.37, 5.91, 4.95], "N11": [6.81, 7.69, 9.87], "N12": [4.31, 1.18, 1.46], "N13": [8.19, 6.78, 7.79], "N14": [7.25, 0.74, 1.27], "N17": [2.11, 2.51, 9.0], "N18": [8.98, 6.69, 5.01], "N19": [0.74, 6.88, 7.84], "N20": [9.11, 6.8, 8.95], "O21": [4.11, 5.39, 5.77], "O25": [1.02, 4.34, 7.42], "O28": [11.18, 8.35, 5.08], "O30": [5.78, 6.08, 7.73], "O31": [3.3, 6.7, 7.81], "O32": [9.95, 11.53, 7.68], "O34": [0.25, 10.76, 5.83], "O35": [5.79, 0.73, 3.54], "O39": [1.23, 0.38, 1.54], "O40": [11.23, 3.69, 9.79], "O41": [10.43, 4.31, 3.4], "O44": [10.51, 7.19, 2.84], "O45": [11.08, 2.41, 1.08], "O47": [1.66, 4.77, 2.61], "O50": [0.27, 10.11, 11.16], "O51": [4.59, 2.35, 9.98], "O52": [1.19, 0.19, 7.95], "O53": [5.94, 8.66, 7.39], "O54": [3.44, 2.75, 3.24], "O56": [10.11, 5.25, 1.09], "O57": [8.07, 11.05, 3.69], "O58": [1.1, 3.42, 4.6], "O59": [8.13, 9.71, 7.7], "O60": [7.85, 9.54, 1.41], "O61": [0.12, 1.79, 6.01], "O63": [9.39, 7.53, 0.28], "O64": [9.45, 10.26, 9.94], "O66": [7.53, 5.82, 11.22], "O68": [11.1, 1.35, 3.47], "O70": [2.1, 1.04, 4.17], "Si71": [0.77, 1.86, 4.52], "Si73": [3.19, 4.14, 2.48], "Si79": [0.54, 4.63, 3.77], "Si80": [8.29, 10.99, 2.03], "Si82": [10.58, 6.97, 4.45], "Si83": [9.52, 10.13, 8.33], "Si87": [10.45, 11.01, 10.98], "Si88": [10.53, 7.21, 8.16], "Si91": [-0.05, 11.87, 6.98], "Si96": [3.27, 1.1, 2.97], "Si97": [1.26, 3.98, 9.04], "Si100": [4.32, 5.52, 7.36], "Si102": [8.35, 7.02, 10.44], "Si103": [6.6, 7.39, 8.2], "Si105": [1.58, 10.64, 0.57], "Si109": [11.19, 1.0, 1.9], "Te110": [0.75, 9.08, 6.45]}}, {"charge": "+1", "unpaired_electrons": 1, "carriers": "some trapped elsewhere in the film", "lowest_of_the_charges_tried_at_fermi_levels": "above 0.27 eV and below 0.49 eV", "formation_energy_in_r2scan_ev": 7.02, "correction_included_in_hse06_ev": 0.56, "bonds_of_the_added_Te": "O at 1.88, O at 1.91, N at 1.99, N at 2.31 Å", "atoms_with_most_spin": [{"atom": "N20", "spin": 0.76, "from_the_added_atom_angstrom": 4.5, "bonds": "Si at 1.67, Si at 1.68 Å"}, {"atom": "N13", "spin": 0.15, "from_the_added_atom_angstrom": 4.3, "bonds": "Si at 1.70, Si at 1.73, Si at 1.86 Å"}], "other_minima": [{"uncorrected_energy_over_this_in_hse06_ev": 0.11, "unpaired_electrons": 1}, {"uncorrected_energy_over_this_in_hse06_ev": 0.59, "unpaired_electrons": 1}], "unpaired_electrons_tried_in_either_method": [1], "starts": {"HSE06": 3, "r²SCAN": 25}, "largest_force_ev_per_angstrom": 0.013, "relaxed_positions_of_atoms_that_moved_over_0.15_angstrom": {"N1": [10.5, 8.8, 7.98], "N2": [9.86, 11.34, 1.5], "N8": [11.23, 1.03, 10.18], "N10": [0.39, 5.83, 4.99], "N12": [4.31, 1.18, 1.45], "N14": [7.25, 0.75, 1.31], "N17": [2.11, 2.53, 9.05], "N19": [0.61, 6.9, 7.79], "N20": [9.72, 6.35, 9.61], "O28": [11.22, 8.25, 5.28], "O31": [3.27, 6.71, 7.84], "O32": [9.98, 11.55, 7.81], "O34": [0.19, 10.63, 5.97], "O35": [5.72, 0.7, 3.55], "O37": [8.04, 4.31, 6.17], "O38": [3.27, 10.83, 3.2], "O39": [1.23, 0.37, 1.58], "O41": [10.43, 4.22, 3.45], "O44": [10.69, 7.18, 2.92], "O45": [11.07, 2.4, 1.15], "O47": [1.65, 4.75, 2.63], "O49": [10.18, 5.59, 7.07], "O50": [0.26, 10.11, 11.21], "O51": [4.6, 2.38, 9.97], "O52": [1.21, 0.18, 8.02], "O54": [3.42, 2.74, 3.21], "O57": [8.02, 11.03, 3.73], "O58": [1.14, 3.36, 4.63], "O59": [8.08, 9.84, 7.78], "O60": [7.84, 9.58, 1.42], "O61": [0.18, 1.72, 6.06], "O63": [9.27, 7.52, 0.62], "O64": [9.39, 10.3, 10.04], "O67": [5.94, 11.24, 8.53], "O68": [11.14, 1.3, 3.53], "O70": [2.16, 1.01, 4.22], "Si71": [0.83, 1.8, 4.58], "Si73": [3.18, 4.15, 2.47], "Si79": [0.55, 4.58, 3.81], "Si80": [8.28, 11.0, 2.08], "Si83": [9.49, 10.14, 8.43], "Si87": [10.43, 11.01, 11.05], "Si88": [10.09, 7.09, 8.16], "Si89": [2.01, 6.77, 8.86], "Si91": [-0.03, 11.8, 7.04], "Si96": [3.29, 1.09, 2.98], "Si99": [6.55, 10.16, 7.46], "Si105": [1.57, 10.64, 0.61], "Si109": [11.19, 0.99, 1.96], "Te110": [0.68, 8.96, 6.75]}}, {"charge": "0", "unpaired_electrons": 0, "carriers": "on or beside the defect", "lowest_of_the_charges_tried_at_fermi_levels": "above 0.49 eV and below 3.33 eV", "formation_energy_in_r2scan_ev": 6.92, "bonds_of_the_added_Te": "O at 1.89, O at 1.97, N at 1.99, N at 2.13 Å", "unpaired_electrons_tried_in_either_method": [0, 2], "starts": {"HSE06": 1, "r²SCAN": 34}, "largest_force_ev_per_angstrom": 0.009, "relaxed_positions_of_atoms_that_moved_over_0.15_angstrom": {"N1": [10.47, 8.74, 7.95], "N2": [9.86, 11.32, 1.51], "N8": [11.22, 1.03, 10.2], "N10": [0.36, 5.77, 5.01], "N12": [4.31, 1.17, 1.47], "N14": [7.24, 0.75, 1.33], "N16": [6.29, 11.28, 6.19], "N17": [2.09, 2.54, 9.04], "N19": [0.97, 6.95, 7.62], "N20": [9.87, 6.5, 9.73], "O28": [11.35, 8.2, 5.28], "O32": [9.96, 11.52, 7.84], "O34": [0.12, 10.59, 5.98], "O35": [5.74, 0.69, 3.58], "O38": [3.28, 10.82, 3.22], "O39": [1.24, 0.36, 1.6], "O45": [11.07, 2.38, 1.19], "O47": [1.64, 4.73, 2.67], "O50": [0.28, 10.11, 11.22], "O51": [4.57, 2.37, 9.99], "O52": [1.19, 0.18, 8.03], "O53": [5.91, 8.65, 7.58], "O54": [3.42, 2.72, 3.24], "O57": [8.03, 11.04, 3.75], "O58": [1.14, 3.31, 4.63], "O59": [8.06, 9.82, 7.84], "O60": [7.83, 9.6, 1.42], "O61": [0.16, 1.7, 6.08], "O64": [9.41, 10.27, 10.06], "O67": [5.95, 11.27, 8.57], "O68": [11.13, 1.24, 3.56], "O70": [2.15, 0.98, 4.24], "Si71": [0.81, 1.76, 4.61], "Si73": [3.17, 4.14, 2.5], "Si79": [0.52, 4.54, 3.84], "Si80": [8.28, 11.0, 2.1], "Si83": [9.49, 10.1, 8.44], "Si87": [10.44, 11.0, 11.05], "Si88": [9.78, 7.13, 8.26], "Si91": [-0.06, 11.76, 7.04], "Si93": [5.7, 0.28, 1.96], "Si96": [3.27, 1.07, 3.0], "Si99": [6.53, 10.15, 7.51], "Si101": [7.05, 0.47, 4.55], "Si105": [1.59, 10.64, 0.61], "Si109": [11.2, 0.96, 1.99], "Te110": [0.71, 8.91, 6.82]}}, {"charge": "−1", "unpaired_electrons": 1, "carriers": "on or beside the defect", "lowest_of_the_charges_tried_at_fermi_levels": "above 3.33 eV", "formation_energy_in_r2scan_ev": 9.47, "correction_included_in_hse06_ev": 0.17, "bonds_of_the_added_Te": "O at 1.96, O at 2.00, N at 2.16, N at 2.41 Å", "atoms_with_most_spin": [{"atom": "Te110", "spin": 0.61}, {"atom": "N1", "spin": 0.12, "from_the_added_atom_angstrom": 2.4, "bonds": "Si at 1.67, Si at 1.69, Te at 2.41 Å"}], "other_minima": [{"uncorrected_energy_over_this_in_hse06_ev": 0.22, "unpaired_electrons": 1}], "unpaired_electrons_tried_in_either_method": [1], "starts": {"HSE06": 2, "r²SCAN": 29}, "largest_force_ev_per_angstrom": 0.012, "relaxed_positions_of_atoms_that_moved_over_0.15_angstrom": {"N1": [10.5, 8.69, 8.0], "N2": [9.86, 11.33, 1.48], "N8": [11.23, 1.04, 10.18], "N10": [0.36, 5.81, 4.98], "N12": [4.32, 1.18, 1.45], "N14": [7.24, 0.74, 1.31], "N16": [6.28, 11.29, 6.17], "N17": [2.1, 2.57, 9.05], "O28": [11.11, 8.23, 5.39], "O32": [10.09, 11.4, 7.75], "O34": [0.44, 10.61, 5.85], "O35": [5.74, 0.7, 3.55], "O38": [3.3, 10.83, 3.2], "O39": [1.24, 0.36, 1.59], "O45": [11.07, 2.38, 1.17], "O47": [1.63, 4.71, 2.65], "O50": [0.27, 10.12, 11.2], "O51": [4.59, 2.39, 9.97], "O52": [1.3, 0.2, 8.02], "O53": [5.94, 8.66, 7.56], "O54": [3.45, 2.74, 3.22], "O57": [8.03, 11.06, 3.73], "O58": [1.1, 3.32, 4.63], "O59": [8.08, 9.89, 7.81], "O60": [7.83, 9.6, 1.42], "O61": [0.19, 1.65, 6.08], "O64": [9.39, 10.32, 10.02], "O67": [5.93, 11.26, 8.55], "O68": [11.12, 1.25, 3.54], "O70": [2.16, 1.01, 4.18], "Si71": [0.8, 1.75, 4.6], "Si73": [3.17, 4.15, 2.48], "Si79": [0.51, 4.55, 3.84], "Si80": [8.28, 11.01, 2.08], "Si83": [9.56, 10.01, 8.4], "Si87": [10.43, 11.01, 11.01], "Si88": [9.81, 7.17, 8.26], "Si91": [0.09, 11.66, 6.99], "Si96": [3.29, 1.09, 2.97], "Si99": [6.56, 10.16, 7.49], "Si101": [7.04, 0.48, 4.53], "Si105": [1.58, 10.64, 0.6], "Si109": [11.19, 0.96, 1.97], "Te110": [1.06, 8.86, 6.6]}}], "notes_on_the_results": {"warnings": ["HSE06 often shares a hole between two O in silica, as at five of our six sites of Al there, where spin resonance finds it on one."]}}